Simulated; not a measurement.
{"formula": "CuBSe2", "space_group": "C2/m", "property": "Seebeck coefficient against doping and temperature", "of": {"carriers": "holes"}, "method": {"name": "Boltzmann equation at a constant relaxation time, on r²SCAN's bands with spin–orbit coupling", "program": "The DFT code and BoltzTraP2 26.3.1", "known_error": "In our tests on six undoped semimetals at 300 K, it had the wrong sign in four, and missed the measured coefficients by 9 to 177 μV/K. In later tests with the DFT code on ScAs and WSi₂, whose bands overlap by over 1 eV, it had the right signs, and missed their small coefficients by up to 7 μV/K. Our only test on a doped crystal whose bands overlap by over 0.1 eV in r²SCAN was Cu₃SbSe₄, which is really a semiconductor, and there it missed measured coefficients by up to 340 μV/K."}, "notes": ["BoltzTraP2 interpolated the bands from 619 k-points that symmetry leaves distinct, and misses further points near the edges by about 8 meV.", "Each mass is that of one parabolic band with as many holes and the same conductivity or Seebeck coefficient. Those are of the holes alone, and count the undoped crystal's own among them.", "The values without an axis are for grains of all orientations side by side. In so low a symmetry the axes are the conductivity's principal ones, which are found anew at each doping and temperature.", "While one sign of carrier conducts, the coefficient depends on how the relaxation time changes with energy, and not on its length. The second set of values has scattering in proportion to the density of states, which in doped crystals missed measurements by more, nearly always falling short, and sometimes had the wrong sign. Among undoped semimetals it had the measured sign in CoSi, NbP, NbAs, TaAs and ScAs, but on r²SCAN's bands not in Fe₂VAl.", "Doping only moves the Fermi level in the static crystal's bands, which is crude at 10²¹ per cm³. Phonon drag and polarons are left out, and whether the crystal can be so doped or so heated isn't calculated.", "The remaining notes are on the crystal's structure and ground state.", "r²SCAN puts Cu's and Ag's filled d levels too high, so such a compound's gap is typically 0.6 to 1.1 eV too narrow, and can close."], "caution": "Some of these results are doubtful; see the notes after them.", "values": {"net_doping_per_cm3": [1e+18, 1e+19, 1e+20, 1e+21], "seebeck_coefficient_microvolt_per_K": {"300 K": [12, 12, 13, 13], "600 K": [15, 15, 17, 22], "900 K": [13, 13, 15, 25]}, "seebeck_coefficient_with_scattering_by_density_of_states_microvolt_per_K": {"300 K": [16, 16, 14, 5], "600 K": [27, 27, 25, 13], "900 K": [30, 30, 29, 20]}, "seebeck_coefficient_by_axis_microvolt_per_K": {"best conducting": {"300 K": [15, 15, 15, 14], "600 K": [20, 20, 21, 24], "900 K": [19, 19, 20, 28]}, "second": {"300 K": [-6, -6, -5, 4], "600 K": [-14, -14, -12, 5], "900 K": [-20, -20, -18, 2]}, "third": {"300 K": [16, 16, 16, 14], "600 K": [21, 21, 23, 27], "900 K": [21, 21, 23, 32]}}, "conductivity_over_relaxation_time_1e18_per_ohm_m_s": {"300 K": [130, 130, 130, 160], "600 K": [130, 130, 130, 160], "900 K": [140, 140, 140, 160]}, "conductivity_over_relaxation_time_by_axis_1e18_per_ohm_m_s": {"best conducting": {"300 K": [290, 290, 300, 370], "600 K": [300, 300, 310, 370], "900 K": [320, 320, 330, 370]}, "second": {"300 K": [55, 55, 55, 55], "600 K": [58, 58, 57, 57], "900 K": [61, 61, 61, 59]}, "third": {"300 K": [35, 36, 36, 46], "600 K": [37, 37, 38, 46], "900 K": [40, 40, 40, 47]}}, "undoped_seebeck_coefficient_microvolt_per_K": {"300 K": 12, "600 K": 15, "900 K": 13}, "undoped_seebeck_coefficient_with_scattering_by_density_of_states_microvolt_per_K": {"300 K": 16, "600 K": 27, "900 K": 30}, "undoped_seebeck_coefficient_by_axis_microvolt_per_K": {"best conducting": {"300 K": 15, "600 K": 20, "900 K": 19}, "second": {"300 K": -6, "600 K": -14, "900 K": -20}, "third": {"300 K": 16, "600 K": 21, "900 K": 21}}, "undoped_conductivity_over_relaxation_time_1e18_per_ohm_m_s": {"300 K": 130, "600 K": 130, "900 K": 140}, "undoped_conductivity_over_relaxation_time_by_axis_1e18_per_ohm_m_s": {"best conducting": {"300 K": 290, "600 K": 300, "900 K": 320}, "second": {"300 K": 55, "600 K": 58, "900 K": 61}, "third": {"300 K": 35, "600 K": 37, "900 K": 40}}, "undoped_carriers_of_each_sign_per_cm3": {"300 K": 5.8e+20, "600 K": 6.5e+20, "900 K": 7.7e+20}, "fermi_level_below_the_valence_band_top_eV": {"300 K": [0.25, 0.25, 0.26, 0.37], "600 K": [0.25, 0.26, 0.27, 0.37], "900 K": [0.26, 0.26, 0.27, 0.37]}, "conductivity_mass_in_electron_masses": {"300 K": [0.2, 0.2, 0.21, 0.26], "600 K": [0.22, 0.22, 0.23, 0.27], "900 K": [0.25, 0.25, 0.26, 0.3]}, "seebeck_mass_in_electron_masses": {"300 K": [0.94, 0.94, 0.94, 0.91], "600 K": [0.96, 0.96, 0.96, 0.9], "900 K": [0.95, 0.95, 0.94, 0.88]}, "highest_power_factor_over_relaxation_time_1e10_W_per_m_K2_s": {"300 K": 2.7, "600 K": 7.6, "900 K": 10}, "doping_at_that_power_factor_per_cm3": {"300 K": 7e+20, "600 K": 1e+21, "900 K": 1e+21}, "seebeck_coefficient_at_that_power_factor_microvolt_per_K": {"300 K": 13, "600 K": 22, "900 K": 25}, "overlap_of_these_bands_eV": 0.6}, "structure": {"cell": {"a": 10.091, "b": 7.264, "c": 4.068, "beta": 95.25}, "sites": [["Cu", "4e", 0.25, 0.25, 0], ["B", "4i", 0.0398, 0, 0.3288], ["Se", "4g", 0, 0.2218, 0], ["Se", "4i", 0.2452, 0, 0.3774]], "relaxed_in": "r²SCAN", "starting_structure": "a calculated one from the Alexandria database"}, "ground_state": {"method": "r²SCAN", "program": "dft", "energy_above_hull_meV_per_atom": 99, "magnetic_order": "none"}, "notes_on_the_results": {"notes": ["The undoped crystal's own electrons and holes change the coefficient by 10 μV/K or more up to 10²¹ per cm³ at 300 K, up to 10²¹ at 600 K and up to 10²¹ at 900 K, and the second set's often at heavier doping and lower temperature too. Those values hang on the overlap, and on giving electrons and holes the same relaxation time. r²SCAN can close a real gap.", "The bands have an overlap of 0.60 eV, against an overlap of 0.63 eV without spin–orbit coupling. A narrow gap or an overlap can change much with the method, and these results with it.", "Within 0.3 eV of their top, the valence bands have maxima at a point near k = (0.33, 0, 0.01) (2 valleys), at a point near k = (0.37, 0.2, 0.01) (4 valleys, 0.02 eV lower), at the zone-boundary point k = (0.5, 0.5, 0) (2 valleys, 0.08 eV lower), at a point near k = (0.58, 0.08, −0.5) (4 valleys, 0.14 eV lower) and further off at other points. Here k is in the reciprocal axes of the conventional cell. Valleys with a barrier of under 15 meV between them count as one.", "If the real crystal has a gap, even HSE06 may leave it too narrow or closed, since the structure was relaxed without one, which can move the bonds that set it.", "The undoped values hang on the overlap, and the coefficient above all on the assumption that electrons and holes have the same relaxation time.", "The highest power factor is sought among the dopings of 10¹⁷ to 10²¹ per cm³ that give the coefficient the carriers' own sign, and leave the Fermi level within 0.5 eV of the overlap. At 600 and 900 K it is still rising at one of those limits. At 300, 600 and 900 K its coefficient is under 100 μV/K in size, so the carriers' own conduction of heat would leave a poor thermoelectric.", "The remaining notes are on the crystal's structure and ground state.", "Another structure of this formula, one from the Materials Project in space group I-42d, lies 57 meV per atom below the crystal."]}, "run_times": {"this_property": ["r²SCAN+SOC single point with band energies, 3 runs (8 atoms, 360 k-points): from 40 s (bands at 88 k-points) to 60 s (bands at 269 k-points) on 16 vCPUs (Intel Xeon), summing to 2.6 min.", "BoltzTraP2, band interpolation and Boltzmann transport (8 atoms, 4 bands, 619 irreducible k-points): 6 s on 4 vCPUs (AMD EPYC).", "BoltzTraP2, band interpolation and search for valleys (8 atoms, 4 bands, 619 irreducible k-points): 4 s on 4 vCPUs (AMD EPYC).", "Together these used 42 vCPU-minutes."]}}